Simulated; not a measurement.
{"formula": "Bi3TaO7", "space_group": "C222_1", "property": "surface energy and band edges", "of": {"face": "(0 0 1)", "terminations": ["Bi2O3, with O at 1.51 Å beneath it as cut", "O, with O at 0.10 Å and BiTa at 0.39 Å beneath it as cut"]}, "method": {"name": "r²SCAN on a slab, with HSE06 for the band edges that are marked so", "program": "dft", "known_error": "In our tests on ten faces, ionisation energies were on average 0.4 eV off in HSE06 and 0.8 in r²SCAN, and up to 1.1 and 1.7 too low (MgO), and seven faces' affinities 0.3 and 0.4 eV off on average, and up to 0.9 and 1.2; the surface energy is untested."}, "notes": ["The cut breaks 13.9 Bi–O (2.22 to 2.68 Å) and 2.3 Ta–O (1.99 Å) bonds per nm², for the two new faces together.", "The slab's two sides differ, so its energy and stress are their means, and any pair of numbers is in the order of the terminations.", "The slab is bare and stoichiometric. A learned potential (PET-OMat) chose its cut and starting positions, from which r²SCAN relaxed it, with its middle held. A reconstruction may have been missed.", "The remaining notes are on the crystal's structure and ground state.", "With spin–orbit coupling a gap in r²SCAN is usually too narrow, so it needn't be nearer the real one than the gap without."], "caution": "Some of these results are doubtful; see the notes after them.", "structure": {"cell": {"a": 7.876, "b": 10.931, "c": 7.608}, "sites": [["Bi", "4a", 0.0475, 0, 0], ["Bi", "8c", 0.2388, 0.2553, 0.7573], ["Ta", "4a", 0.5052, 0, 0], ["O", "4b", 0, 0.1354, 0.25], ["O", "4b", 0, 0.5527, 0.25], ["O", "4b", 0, 0.863, 0.25], ["O", "8c", 0.161, 0.3701, 0.0518], ["O", "8c", 0.2027, 0.3855, 0.4612]], "relaxed_in": "r²SCAN", "starting_structure": "a calculated one from the Alexandria database", "slab": {"atoms": 66, "thickness_A": 22.8, "surface_cell": {"a": 6.74, "b": 6.74, "gamma": 108.5}}}, "values": {"mean_surface_energy_J_per_m2": 0.54, "ionisation_energy_eV": [4.8, 5.87], "electron_affinity_eV": [2.04, 3.12], "ionisation_energy_hse06_eV": [5.19, 6.31], "electron_affinity_hse06_eV": [1.8, 2.91], "mean_tensile_surface_stress_averaged_over_directions_N_per_m": 0.2, "outer_atoms_move_out_from_slab_middle_A": [{"Bi": -0.21, "O": {"least": -0.51, "greatest": -0.05}}, {"O": 0.03}]}, "ground_state": {"method": "r²SCAN", "program": "dft", "energy_above_hull_meV_per_atom": 20, "magnetic_order": "none"}, "notes_on_the_results": {"notes": ["The surface stress isn't converged with thickness: a thinner slab gives 0.6 N/m.", "The values leave out spin–orbit coupling, which takes the crystal's gap from 2.76 to 2.35 eV, and can move both band edges.", "The remaining notes are on the crystal's structure and ground state.", "The crystal lies 20 meV per atom above another structure of this formula, one built by analogy with a form of Gd₃TaO₇, in space group P-1.", "Without spin–orbit coupling, a wide gap in r²SCAN of an oxide of Bi is typically within about 10% of the measured edge of absorption."]}, "run_times": {"this_property": ["The learned potential PET-OMat, first guess at the structure, which DFT may not use (22 atoms): 12 s on 4 vCPUs (AMD EPYC).", "The learned potential PET-OMat, screening and relaxations of candidate slabs, 4 runs: from 3.7 min (at most 128 atoms, 1 face) to 14 min (at most 128 atoms, 13 faces) on 16 vCPUs (AMD EPYC), summing to 28 min.", "r²SCAN relaxation in a fixed cell, 2 runs (44 atoms, 9 k-points, cell with vacuum): 1.7 min (7 steps) and 3.2 min (8 steps) on 4 vCPUs (Intel Xeon).", "r²SCAN relaxation in a fixed cell (66 atoms, 9 k-points, cell with vacuum, 8 steps): 5 s on one H100 GPU.", "r²SCAN relaxation in a fixed cell, 3 runs (9 k-points, cell with vacuum): from 39 s (44 atoms, 7 steps) to 84 s (66 atoms, 9 steps) on 16 vCPUs, summing to 3.4 min.", "r²SCAN single point, 12 runs: from 12 s (22 atoms, 36 k-points) to 92 s (66 atoms, 9 k-points, cell with vacuum) on 4 vCPUs, summing to 9.7 min.", "r²SCAN single point (66 atoms, 9 k-points, cell with vacuum): 20 s on 16 vCPUs (Intel Xeon).", "r²SCAN single point with band energies (66 atoms, 9 k-points, bands at 16 k-points, cell with vacuum): 4 s on one H100 GPU.", "r²SCAN single point with band energies, 2 runs (22 atoms, bands at 1 k-point): 15 s (45 k-points) and 19 s (3×3×3 k-mesh) on 4 vCPUs (Intel Xeon).", "r²SCAN single point with band energies, 2 runs (66 atoms, 9 k-points, cell with vacuum): 41 s (bands at 20 k-points) and 85 s (bands at 16 k-points) on 16 vCPUs.", "HSE06 single point with band energies (22 atoms, 45 k-points, bands at 5 k-points): 79 s on 16 vCPUs (AMD EPYC).", "HSE06 single point, 3 runs (44 atoms, 4 k-points, cell with vacuum): 35 to 77 s each on 16 vCPUs, summing to 2.8 min.", "Together these used 11 vCPU-hours and 10 s of an H100.", "These runs were for 3 cuts of its faces together."]}}